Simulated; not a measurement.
{"property": "energy of a planar fault", "host": "Cu", "host_structure": "fcc", "fault": "coherent twin boundary on (1 1 1)", "condition": "+2% of biaxial strain", "series": ["The coherent twin boundary on (1 1 1) in fcc Cu, by biaxial strain"], "definition": "The energy is the excess over the perfect crystal, for each unit of the fault's area. The strain lies in the fault's plane, and the crystal is free along the normal.", "method": "r²SCAN, with plane waves and PAW, in a periodic cell of 18 atoms with no vacuum, and two boundaries in its 37 Å. The stacking defines the structure, so none was searched for. The atoms and the cell relaxed along the normal, keeping the threefold symmetry. The plane waves faded out smoothly about a cutoff of 450 eV, with Gaussian smearing of 0.2 eV, and energies are taken to zero width. It was relaxed on 24×24×2 k-points, and its energy is on 43×43×3. The DFT code's search for lower electronic states ran on each final structure, on the coarser mesh, and included magnetic ones. PBEsol, RPBE and LDA repeated it as single points on r²SCAN's structures, at 360, 360 and 360 eV. The structures were scaled by 0.997 for PBEsol, 1.027 for RPBE and 0.984 for LDA, which brings the pure host to that functional's own volume. There is no spin–orbit coupling, and no vibration or temperature. Neighbours are listed out to 3.08 Å, or to 1.22 times the nearest one's distance if that is more.", "known_errors": "Against measured intrinsic faults in eight fcc metals, three of them from compilations, the median error was 7% (11 mJ/m²) in r²SCAN, 9% in PBEsol and 21% in RPBE. Other stackings weren't checked, nor any hcp metal but Co. Cells half as long again moved 14 faults' energies by 1.2 mJ/m² (0.5%) on average, and at most by 9 (2.5%). A metal's expansion is an estimate, corrected by the finer mesh's stress and a guessed stiffness, and can differ by 0.05 Å from its relaxed structure's. The effect of strain or of carriers hasn't been checked against measurements.", "fault_energy_mJ_per_m2": {"r2SCAN": 27.5, "PBEsol": 26.6, "RPBE": 22.0, "LDA": 28.7}, "agreement": "The methods agree on the sign. They span 6.7, or 26% of their mean size.", "at_the_fault_r2SCAN": {"energy_for_each_cell_of_the_plane_meV": 9.9, "area_of_that_cell_ang2": 5.76, "on_the_coarser_mesh_mJ_per_m2": 18.6, "expansion_along_the_normal_ang": 0.01, "layers_by_cubic_or_hexagonal_stacking": "cccchcccccccchcccc", "nearest_inequivalent_atoms": [{"element": "Cu", "height_ang": -4.07, "stacking": "cubic", "neighbours_ang": "6 Cu at 2.521, 6 Cu at 2.579", "bader_charge_e": 0.0}, {"element": "Cu", "height_ang": -2.04, "stacking": "cubic", "neighbours_ang": "3 Cu at 2.520, 3 Cu at 2.525, 6 Cu at 2.579", "bader_charge_e": 0.0}, {"element": "Cu", "height_ang": 0.0, "stacking": "hexagonal", "neighbours_ang": "6 Cu at 2.525, 6 Cu at 2.579", "bader_charge_e": 0.0}]}, "perfect_crystal_r2SCAN": {"space_group": "Fm-3m (225)", "unstrained_cell_to_which_the_indices_refer": {"a_ang": 3.576, "b_ang": 3.576, "c_ang": 3.576, "alpha": 90.0, "beta": 90.0, "gamma": 90.0}, "bulk_modulus_at_fixed_shape_and_sites_GPa": 162, "stress_xx_yy_zz_GPa_tension_positive": [5.4, 5.4, 0.0], "atoms": [{"element": "Cu", "neighbours_ang": "6 Cu at 2.521, 6 Cu at 2.579", "bader_charge_e": 0.0}]}, "structure_r2SCAN": {"space_group": "P6_3/mmc (194)", "cell_ang": [[2.579, 0.0, 0.0], [1.289, 2.233, 0.0], [0.0, 0.0, 36.637]], "atoms_ang": ["Cu 0.000 0.000 -0.006", "Cu 2.579 1.489 2.029", "Cu 1.289 0.744 4.063", "Cu 0.000 0.000 6.097", "Cu 2.579 1.489 8.136", "Cu 0.000 0.000 10.175", "Cu 1.289 0.744 12.208", "Cu 2.579 1.489 14.243", "Cu 0.000 0.000 16.278", "Cu 1.289 0.744 18.313", "Cu 2.579 1.489 20.347", "Cu 0.000 0.000 22.382", "Cu 1.289 0.744 24.416", "Cu 2.579 1.489 26.455", "Cu 1.289 0.744 28.494", "Cu 0.000 0.000 30.527", "Cu 2.579 1.489 32.562", "Cu 1.289 0.744 34.596"]}, "run_times": ["r²SCAN relaxation of the perfect crystal, in the DFT code (1 atoms): 12 s on 8 vCPUs (AMD EPYC).", "r²SCAN relaxation of a fault, with single points of it and of the perfect crystal, in the DFT code, in which at least one calculation stopped for want of memory (18 atoms): 350 s on 16 vCPUs (AMD EPYC).", "PBEsol search for the perfect crystal's volume, in the DFT code (1 atoms): 4 s on 8 vCPUs (AMD EPYC).", "PBEsol single points on r²SCAN's structures, in the DFT code (18 atoms): 108 s on 16 vCPUs (AMD EPYC).", "RPBE search for the perfect crystal's volume, in the DFT code (1 atoms): 6 s on 8 vCPUs (AMD EPYC).", "RPBE single points on r²SCAN's structures, in the DFT code (18 atoms): 147 s on 16 vCPUs (AMD EPYC).", "LDA search for the perfect crystal's volume, in the DFT code (1 atoms): 4 s on 8 vCPUs (AMD EPYC).", "LDA single points on r²SCAN's structures, in the DFT code (18 atoms): 89 s on 16 vCPUs (AMD EPYC)."]}